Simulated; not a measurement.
{"formula": "Ba3Ir4Zn4", "space_group": "I-43m", "property": "relaxed structure and formation energy", "method": {"name": "r²SCAN", "program": "our DFT code", "known_error": "On alloys and other crystals with few anions or none in our tests, it missed measured formation enthalpies by 0.05 eV per atom and volumes by 1.5% on average. Its competing phases and elements may have used any of our builds. Put on one zero, their energies agreed within 0.13 meV per atom in nine of ten, but about one magnetic run in fifty ended in another state."}, "notes": ["A learned potential took the relaxation's first steps, and DFT finished it. No distortion of lower symmetry was looked for, except any that an order of spins or orbitals brings, so the crystal may be unstable against one.", "The values with spin–orbit coupling rest on a further run, with no atom moved. All the others leave it out. In our tests on six compounds, our DFT code and VASP differed by 0.01 eV per atom on average in the coupling's effect on the formation energy.", "The hull is built from a list of measured and predicted phases of these elements, in the same method. Most of those were relaxed by a learned potential and then loosely by DFT, which in a few left the potential's cell as it was.", "In our tests the cohesive energies of 22 transition metals missed by 0.4 eV per atom on average, and a compound carries its elements' errors in proportion.", "The formation energy is relative to bcc Ba, fcc Ir and hcp Zn.", "Our list of phases has no other structure of this formula, so none was compared."], "caution": "Some of these results are doubtful; see the notes after them.", "values": {"formation_energy_eV_per_atom": -0.34, "energy_above_hull_meV_per_atom": 36, "cohesive_energy_eV_per_atom": 4.02, "band_gap_eV": 0.0, "states_at_fermi_level_per_eV_per_atom": 0.05, "unenhanced_sommerfeld_coefficient_mJ_per_K2_per_mol_of_atoms": 0.11, "density_g_per_cm3": 9.71, "volume_Å3_per_atom": 22.42, "magnetic_order": "none", "formation_energy_with_spin_orbit_eV_per_atom": -0.327, "band_gap_with_spin_orbit_eV": 0.0, "states_at_fermi_level_with_spin_orbit_per_eV_per_atom": 0.07, "dimensions_of_bonding": 3, "is_polar": false, "nearest_neighbours_Å": {"Ir–Zn": 2.51, "Ba–Zn": 3.25}, "neighbours": {"Ba": "8 Zn (4 at 3.25 and 4 at 3.73 Å), 4 Ir at 3.29 Å and 4 Ba at 3.95 Å", "Ir": "4 Zn (1 at 2.51 and 3 at 2.64 Å), 3 Ir at 2.70 Å and 3 Ba at 3.29 Å", "Zn": "4 Ir (1 at 2.51 and 3 at 2.64 Å) and 6 Ba (3 at 3.25 and 3 at 3.73 Å)"}, "lowest_mixture_of_other_formulas": [{"formula": "BaIrZn3", "space_group": "Imma", "share_of_atoms": 0.568, "formation_energy_eV_per_atom": -0.393, "structure_is_from": "OQMD"}, {"formula": "BaIr2", "space_group": "P4_332", "share_of_atoms": 0.341, "formation_energy_eV_per_atom": -0.362, "structure_is_by_analogy": true}, {"formula": "Ba2IrZn", "space_group": "R3m", "share_of_atoms": 0.091, "formation_energy_eV_per_atom": -0.323, "structure_is_from": "OQMD"}], "energy_above_that_mixture_meV_per_atom": 36}, "structure": {"cell": {"a": 7.902}, "sites": [["Ba", "6b", 0, 0.5, 0.5], ["Ir", "8c", 0.1206, 0.1206, 0.1206], ["Zn", "8c", 0.3041, 0.3041, 0.3041]], "relaxed_in": "r²SCAN", "before_relaxation": {"source": "a calculated one from the Alexandria database", "space_group": "I-43m", "cell": {"a": 8}, "sites": [["Ba", "6b", 0, 0.5, 0.5], ["Ir", "8c", 0.1195, 0.1195, 0.1195], ["Zn", "8c", 0.303, 0.303, 0.303]]}}, "notes_on_the_results": {"notes": ["The states at the Fermi level are averaged over about 0.1 eV. Its bands overlap so little that this average may be what gives it most of them, so they and the Sommerfeld coefficient are only rough.", "The relaxed crystal is itself among the listed phases, one from Alexandria.", "No lower state came from starting with parallel spins.", "It has no gap, as the valence and conduction bands overlap, by at least 0.18 eV.", "With spin–orbit coupling any gap is at most 0.02 eV.", "Its bands, in r²SCAN, touch or overlap only slightly, and that functional can close a real gap."]}, "run_times": {"relaxation_and_ground_state": ["The learned potential PET-MAD, first guess at the structure, which DFT may not use (11 atoms): 16 s on 4 vCPUs (AMD EPYC).", "Our DFT code, r²SCAN single point, 5 runs (11 atoms): from 9 s (5×5×5 k-mesh, light settings) to 22 s (8×8×8 k-mesh) on 4 vCPUs (AMD EPYC), summing to 75 s.", "Our DFT code, r²SCAN relaxation (11 atoms, 6×6×6 k-mesh, 5 steps): 24 s on 4 vCPUs (AMD EPYC).", "Our DFT code, r²SCAN single point with band energies, 3 runs (11 atoms, 6×6×6 k-mesh): from 19 s (bands at 12 k-points) to 31 s (bands at 50 k-points) on 4 vCPUs (AMD EPYC), summing to 73 s.", "Our DFT code, r²SCAN single point with band energies (11 atoms, 6×6×6 k-mesh, bands at 132 k-points): 12 s on 16 vCPUs (AMD EPYC).", "Our DFT code, r²SCAN single point with density of states (11 atoms, 5×5×5 k-mesh, 10×10×10 k-mesh for the density of states): 25 s on 4 vCPUs (AMD EPYC).", "Our DFT code, r²SCAN+SOC single point with density of states (11 atoms, 5×5×5 k-mesh, 10×10×10 k-mesh for the density of states): 71 s on 16 vCPUs (AMD EPYC).", "Our DFT code, r²SCAN+SOC single point with band energies (11 atoms, 5×5×5 k-mesh, bands at 6 k-points): 10 s on 16 vCPUs (Intel Xeon).", "Together these used 39 vCPU-minutes."]}}